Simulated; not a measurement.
{"formula": "LaY2ScSe6", "space_group": "R3", "property": "orbital make-up of the electronic states", "method": {"name": "r²SCAN+rVV10, with Löwdin's projections of the states", "program": "our DFT code", "known_error": "In our tests on 61 crystals, our DFT code and VASP agreed within 0.05 eV on a centre and 1 point on a share nine times in ten, but another choice of orbitals often changes a share by 10 to 60% of itself, and typically moves a centre by 0.1 eV, or by 0.3 for an early metal's d and 0.7 for a metal's p."}, "notes": ["Our DFT code projects the states on free atoms' orbitals, made orthogonal by Löwdin's method, and our own script averages over energy, so counts and shares are approximate.", "A shell's centre is the mean energy of the middle 80% of its filled states, over all its element's atoms, and its marks are the means around their 10% and 90% points. Its count includes its share of the bonds, so a formally empty shell has one too.", "The shares of the highest filled and the lowest empty state are means over any states that are degenerate with them. Those within 0.3 eV can differ, since a flatter band nearby can outweigh that state.", "The rest of the states lies in shells that aren't named, such as most elements' outer s, or in no orbital, as between the atoms. Most metals' empty p shells aren't projected on, so their neighbours' counts and shares take in part of that weight.", "The d shells of La, Y and Sc are wide enough to take in part of the neighbours' states, so their weight in the filled states can be too high.", "The f shell of La is empty in the free atom, so its count is mixed in from other states, and its weight in the filled states depends much on the projection.", "r²SCAN puts the empty f levels of La too low, so their share of the lowest empty states can be too high.", "These states are calculated without spin–orbit coupling, which would split Se 4p.", "The remaining notes are on the crystal's structure and ground state.", "The gap in r²SCAN+rVV10 is typically 20 to 30% too narrow, by our tests."], "structure": {"cell": {"a": 7.167, "c": 19.195}, "sites": [["La", "3a", 0, 0, 0], ["Y", "3a", 0, 0, 0.2009], ["Y", "3a", 0, 0, 0.7089], ["Sc", "3a", 0, 0, 0.5116], ["Se", "9b", 0.0081, 0.3584, 0.7744], ["Se", "9b", 0.055, 0.6898, 0.2715]], "relaxed_in": "r²SCAN+rVV10", "starting_structure": "a calculated one from the Alexandria database"}, "values": {"filled_shells": {"La 5d": {"electrons_per_atom": 1.7, "centre_eV": null, "lower_mark_eV": null, "upper_mark_eV": -0.9}, "La 4f": {"electrons_per_atom": 0.2, "centre_eV": -1.1, "lower_mark_eV": -3.8, "upper_mark_eV": -0.3}, "Y 4d": {"electrons_per_atom": 1.7, "centre_eV": null, "lower_mark_eV": null, "upper_mark_eV": -0.9}, "Sc 3d": {"electrons_per_atom": 1.5, "centre_eV": null, "lower_mark_eV": null, "upper_mark_eV": -0.8}, "Se 4p": {"electrons_per_atom": 4.7, "centre_eV": -1.7, "lower_mark_eV": -3.1, "upper_mark_eV": -0.4}}, "shares_within_0.3_eV_of_the_valence_band_top_percent": {"Se 4p": 89, "Y 4d": 3, "La 5d": 2, "La 4f": 2, "Sc 3d": 1, "the rest": 3}, "shares_within_0.3_eV_of_the_conduction_band_bottom_percent": {"Sc 3d": 42, "Y 4d": 29, "La 5d": 16, "Se 4p": 5, "La 4f": 4, "the rest": 5}, "shares_of_the_highest_filled_state_percent": {"Se 4p": 91, "La 4f": 2, "Y 4d": 2, "La 5d": 1, "Sc 3d": 1, "the rest": 2}, "shares_of_the_lowest_empty_state_percent": {"Sc 3d": 37, "Y 4d": 33, "La 5d": 19, "Se 4p": 3, "La 4f": 2, "the rest": 5}}, "ground_state": {"method": "r²SCAN+rVV10", "program": "our DFT code", "energy_above_hull_meV_per_atom": 90, "magnetic_order": "none"}, "notes_on_the_results": {"notes": ["Part of La 5d lies far down, among the s bands, which pull its lower mark down to −10.8 eV, and can pull its centre too, which comes out at −2.85 eV, so neither is given as a value.", "Part of Y 4d lies far down, among the s bands, which pull its lower mark down to −11.0 eV, and can pull its centre too, which comes out at −2.88 eV, so neither is given as a value.", "Part of Sc 3d lies far down, among the s bands, which pull its lower mark down to −7.4 eV, and can pull its centre too, which comes out at −2.01 eV, so neither is given as a value.", "Energies are from the valence-band top, and states are counted down to −12 eV, or −17 for La 5d, Y 4d, Sc 3d and Se 4p. A shell may have gaps between its marks, so its centre is a mean and needn't be a level. Weight in a distant band can pull a mark far out, and the centre too."]}, "run_times": {"this_property": ["Our DFT code, r²SCAN+rVV10 single point with density of states (10 atoms, 5×5×5 k-mesh, 10×10×10 k-mesh for the density of states): 45 s on 16 vCPUs (AMD EPYC)."]}}